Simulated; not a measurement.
{"formula": "Er(ClO4)3·H2O", "space_group": "P-1", "property": "elastic stiffness", "method": {"name": "r²SCAN, from the stresses under strains of about 1% with the atoms relaxed, at 0 K", "program": "our DFT code", "known_error": "In our tests of r²SCAN on semiconductors and insulators without moments, the bulk modulus was typically 6% from the measured one (167 crystals), and the shear modulus 4%, mostly too high (57)."}, "notes": ["The constants are the independent ones, in Voigt's notation, with x along a and y in the plane of a and b.", "The first three moduli are a polycrystal's, as Hill's means of Reuss's and Voigt's bounds, and they give the sound speeds and the Debye temperature. The hydrostatic bulk modulus is a single crystal's, in the limit of zero pressure. The minimum conductivity is Cahill's estimate of what vibrations alone would carry in the same solid fully disordered, at high temperature, and isn't the crystal's.", "An elastically stable crystal can still have unstable vibrations.", "With 4f held in the core, any softening from those electrons' order or their response to a strain is left out. In our tests on 19 such crystals of trivalent lanthanides, eight of them elements, the bulk modulus was typically 4% from the measured one.", "The remaining notes are on the crystal's structure and ground state.", "Er is calculated as trivalent, with its 4f electrons held in the core, so their moment and levels are left out. Its PAW file is pslibrary's, regenerated with an added f projector that was set by agreement with VASP.", "The gap in r²SCAN is usually too narrow, but the 4f levels that are left out, above all Pr's and Tb's, can really lie inside a wide gap, and make the real one narrower still."], "caution": "Some of these results are doubtful; see the notes after them.", "structure": {"cell": {"a": 6.668, "b": 8.047, "c": 9.441, "alpha": 76.76, "beta": 75.51, "gamma": 78.6}, "sites": [["Er", "2i", 0.1408, 0.1816, 0.1864], ["H", "2i", 0.1988, 0.4762, 0.301], ["H", "2i", 0.3321, 0.3135, 0.3772], ["Cl", "2i", 0.2086, 0.4114, 0.8044], ["Cl", "2i", 0.2793, 0.8336, 0.4866], ["Cl", "2i", 0.2953, 0.8208, 0.985], ["O", "2i", 0.0636, 0.5596, 0.8542], ["O", "2i", 0.1074, 0.3272, 0.7311], ["O", "2i", 0.1101, 0.8771, 0.9221], ["O", "2i", 0.1686, 0.8567, 0.6375], ["O", "2i", 0.201, 0.7057, 0.4433], ["O", "2i", 0.23, 0.3518, 0.3145], ["O", "2i", 0.2561, 0.2932, 0.9402], ["O", "2i", 0.2743, 0.9199, 0.1007], ["O", "2i", 0.2387, 1.0012, 0.3885], ["O", "2i", 0.3167, 0.6423, 0.0469], ["O", "2i", 0.397, 0.4668, 0.7154], ["O", "2i", 0.4984, 0.7965, 0.4825], ["O", "2i", 0.4739, 0.8631, 0.8667]], "relaxed_in": "r²SCAN", "starting_structure": "a calculated one from the Materials Project"}, "values": {"bulk_modulus_GPa": 24.0, "shear_modulus_GPa": 12.4, "young_modulus_GPa": 31.7, "poisson_ratio": 0.28, "elastically_stable": true, "elastic_constants_GPa": {"C11": 51.4, "C12": 16.0, "C13": 15.4, "C22": 31.2, "C23": 27.1, "C33": 47.8, "C44": 20.4, "C55": 16.2, "C66": 13.6, "C14": -0.9, "C15": 1.2, "C16": -1.7, "C24": -6.6, "C25": 0.8, "C26": -7.7, "C34": -15.1, "C35": 3.3, "C36": -7.6, "C45": -4.3, "C46": -1.5, "C56": 0.5}, "density_g_per_cm3": 3.4, "hydrostatic_bulk_modulus_GPa": 20.5, "bulk_modulus_bounds_GPa": [20.5, 27.5], "shear_modulus_bounds_GPa": [9.9, 14.8], "universal_anisotropy_index": 2.8, "bulk_over_shear_modulus": 1.94, "young_moduli_along_x_y_z_GPa": [41.6, 13.7, 18.8], "linear_compressibilities_along_x_y_z_per_TPa": [8.18, 26.6, 14.2], "longitudinal_sound_speed_km_per_s": 3.45, "transverse_sound_speed_km_per_s": 1.91, "mean_sound_speed_km_per_s": 2.13, "debye_temperature_K": 273, "minimum_lattice_thermal_conductivity_W_per_m_K": 0.75}, "ground_state": {"method": "r²SCAN", "program": "our DFT code", "energy_above_hull_meV_per_atom": 96, "magnetic_order_without_4f_moments": "none"}, "notes_on_the_results": {"notes": ["The crystal is so anisotropic that its polycrystal's shear modulus, and what follows from that, is only a rough guide."]}, "run_times": {"this_property": ["Our DFT code, r²SCAN relaxation in a fixed cell for the elastic constants, 13 runs (38 atoms, 45 k-points): from 43 s (6 steps) to 1.8 min (10 steps) on 16 vCPUs (Intel Xeon), summing to 16 min."]}}